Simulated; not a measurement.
{"formula": "HfTa5", "space_group": "Cmmm", "property": "optical response and colour of a metal", "method": {"name": "r²SCAN", "program": "dft", "known_error": "In our tests on 21 metals, its reflectance near 633 nm missed the measured one by 4 percentage points in the median, but by 19 to 28 in copper, TiN and AuAl₂, and in an earlier test by 38 in VN."}, "notes": ["The spectrum is that of independent particles, without local fields or spin–orbit coupling. The free electrons' damping isn't calculated, but taken as 0.1 eV. The transitions between bands are smeared by 0.1 eV, and their lifetimes, which would smooth peaks and dips, are left out.", "A reflectance is a flat surface's at normal incidence, and the colour is that of its mirror reflection in daylight. They and ε are means over polarisations. The film is free-standing and has that mean ε, and the sunlight is AM1.5G. The sphere is far smaller than the wavelength, and a value for a range is a mean over photon energy. The dip is the lowest clear local minimum from 390 to 750 nm, and its place is only rough.", "The lowest plasmon is taken as the first energy at which ε₁ rises through zero with an ε₂ under 2, or under 5 if that zero is sharp. The strongest peak of energy loss can lie far higher. Over 8 eV ε₁ often grazes zero, so the plasmon can be many eV wide, and another zero could have counted. Its energy hasn't been tested against measurement."], "structure": {"cell": {"a": 4.719, "b": 10.011, "c": 4.735}, "sites": [["Hf", "2a", 0, 0, 0], ["Ta", "2c", 0.5, 0, 0.5], ["Ta", "4i", 0, 0.327, 0], ["Ta", "4j", 0, 0.1728, 0.5]], "relaxed_in": "r²SCAN", "starting_structure": "a calculated one from the Alexandria database"}, "values": {"unscreened_plasma_energy_of_free_electrons_eV": 6.37, "least_unscreened_plasma_energy_over_polarisations_eV": 5.24, "polarisation_of_plasmon_and_onset": "along c", "lowest_plasmon_eV": 20.64, "interband_onset_eV": null, "reflectance_percent": {"450 nm": 38, "550 nm": 40, "633 nm": 63, "650 nm": 67}, "permittivity_at_633_nm": {"ε1": -6.8, "ε2": 7.1}, "dip_in_reflectance": {"wavelength_nm": 500, "reflectance_percent": 36}, "interband_ε2": {"0.5 eV": 105, "0.75 eV": 42, "1 eV": 28, "1.25 eV": 15, "1.5 eV": 10, "2 eV": 6.6, "3 eV": 12, "5 eV": 14}, "plasmonic_quality_−ε1/ε2_at_633_nm": 0.96, "colour_CIELAB": {"L*": 72, "a*": 14, "b*": 7, "C*": 16}, "sunlight_absorbed_by_an_opaque_piece_percent": 32, "daylight_through_a_10_nm_film_percent": 47, "width_of_hyperbolic_range_eV": 0.0, "absorption_of_a_small_sphere_in_water_um2_per_um3": {"400 to 700 nm": 21, "700 to 1350 nm": 3.2}, "mean_interband_ε2_from_800_to_2500_nm": 32}, "ground_state": {"method": "r²SCAN", "program": "dft", "energy_above_hull_meV_per_atom": 80, "magnetic_order": "none"}, "notes_on_the_results": {"notes": ["The free electrons' plasma energy is 6.37 eV (6.8 along a, 5.2 along b and 6.9 along c). The plasmon is given for light polarised along c, where the crystal conducts best. That polarisation's ε₁ first rises through zero at 2.25 eV, but with an ε₂ of 8.6 that is too damped to count as a plasmon. The lowest zero that is sharp, or has little loss, is the plasmon at 20.64 eV.", "Up to 8 eV, the mean ε₂ of the transitions between bands has a local peak of 19 at 5.5 eV. For light polarised along c, the ε₂ of the transitions between bands is already over 1 at 0.3 eV, the lowest energy that is looked at, so no onset is given. A clear window, in which it stays under 1 just above the plasmon, is looked for only where the plasmon lies under 5 eV.", "At 633 nm, by axis, ε is −5.8 + 7.4i along a, −8.8 + 6.8i along b and −6.0 + 7.1i along c. Depending on the polarisation, it reflects 59% along a, 70% along b and 60% along c, a contrast of 11 points.", "Between 0.5 and 5 eV, a small sphere of it in water absorbs with its most prominent peak at 2.11 eV, where its cross-section for each volume is 31 μm² per μm³ and ε is −4.5 + 6.5i for the polarisation that absorbs most. The sphere's plasmon needs ε₁ near −3.5 and a small ε₂.", "From 2.26 eV to 2.32 eV, ε₁ is negative for one polarisation and positive for another. But to count as hyperbolic it has to be larger in size than ε₂ in both, and no such range is 0.05 eV wide. Within that stretch it comes nearest at 2.30 eV, where ε is 0.45 + 8.8i along a, −0.39 + 7.1i along b and 0.42 + 8.9i along c."]}, "run_times": {"this_property": ["r²SCAN single point with independent-particle optics (6 atoms, 640 k-points, 320-point k-mesh for the optics, 113 bands, k·p interpolation between the k-points): 2.2 min on 4 vCPUs (Intel Xeon)."]}}